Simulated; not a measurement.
{"formula": "YNiGe3", "space_group": "Cmmm", "property": "relaxed structure and ground state", "method": {"name": "LDA", "program": "dft", "in_general": "The crystal is relaxed with density functional theory in a plane-wave PAW code, using LDA, the local density approximation, with spin. DFT starts from a learned potential's guess (PET-MAD or PET-OMat) where that lies near the starting structure, and from the starting structure too where the guess goes far. A few collinear magnetic orders are tried wherever a moment survives, and the relaxation keeps the starting symmetry unless such an order lowers it. All this is at 0 K, for perfectly ordered crystals, without zero-point energy, spin–orbit coupling, a Hubbard U or long-range dispersion forces.", "caveats": ["Its PAW files were made for PBE, and in tests two programs' LDA formation energies typically differed by 0.01 eV per atom, and by 0.02 in oxides."]}, "structure": {"cell": {"a": 4.015, "b": 21.222, "c": 3.999}, "sites": [["Y", "4i", 0, 0.169, 0], ["Ni", "4j", 0, 0.3894, 0.5], ["Ge", "4i", 0, 0.4426, 0], ["Ge", "4j", 0, 0.0576, 0.5], ["Ge", "4j", 0, 0.2835, 0.5]], "relaxed_in": "LDA", "starting_structure": "a calculated one from the Materials Project", "before_relaxation": {"space_group": "Cmmm", "cell": {"a": 4.066, "b": 21.508, "c": 4.088}, "sites": [["Y", "4i", 0, 0.1687, 0], ["Ni", "4j", 0, 0.39, 0.5], ["Ge", "4i", 0, 0.4427, 0], ["Ge", "4j", 0, 0.0573, 0.5], ["Ge", "4j", 0, 0.2839, 0.5]]}}, "values": {"volume_Å3_per_atom": 17.04, "density_g_per_cm3": 7.12, "formation_energy_eV_per_atom": -0.683, "band_gap_eV": 0.0, "magnetic_order": "none"}, "notes_on_the_results": {"notes": ["Relaxed YNiGe₃: space group Cmmm, 10 atoms in the primitive cell, 17.04 Å³ per atom, 7.12 g/cm³", "Neighbours: Y has 10 Ge (4 at 3.01, 4 at 3.10 and 2 at 3.15 Å) and 4 Ni at 3.09 Å. Ni has 5 Ge (1 at 2.25 and 4 at 2.30 Å) and 4 Y at 3.09 Å. Ge1 has 2 Ni at 2.30 Å, 5 Ge (1 at 2.44 and 4 at 2.83 Å) and 2 Y at 3.10 Å. Ge2 has 2 Ni at 2.30 Å, 5 Ge (1 at 2.44 and 4 at 2.83 Å) and 2 Y at 3.10 Å. Ge3 has 1 Ni at 2.25 Å, 2 Ge at 2.46 Å and 6 Y (4 at 3.01 and 2 at 3.15 Å). The shortest Y–Y distance is 3.98 Å and Ni–Ni 4.00 Å.", "Formation energy: −0.683 eV per atom, from hcp Y (space group P6_3/mmc), ferromagnetic fcc Ni (space group Fm-3m) and Ge (space group Fd-3m).", "Magnetism: no moments. No lower state came from starting with parallel spins.", "Band gap (LDA): none, so it is a metal. The density of states at the Fermi level, averaged over about 0.1 eV, is 0.26 per eV per atom."]}, "run_times": {"this_calculation": ["LDA single point, 5 runs (10 atoms): from 7 s (243 k-points, light settings) to 14 s (528 k-points) on 4 vCPUs (AMD EPYC), summing to 53 s.", "LDA relaxation (10 atoms, 243 k-points, 5 steps): 16 s on 4 vCPUs (AMD EPYC).", "LDA single point with band energies (10 atoms, 256 k-points, bands at 212 k-points): 16 s on 16 vCPUs (AMD EPYC).", "Together these used 8.9 vCPU-minutes."]}}